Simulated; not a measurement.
{"formula": "Ca5Ag4Zn", "space_group": "P4/mmm", "property": "Bader charges", "method": {"name": "r²SCAN, with Bader's analysis of the density", "program": "our DFT code", "known_error": "In our tests on over 100 crystals, our DFT code's and VASP's mean charges of an element differed by 0.01 e in the median, and by about 0.3 e at most, in perchlorates, where our DFT code's match a calculation with all the electrons."}, "notes": ["A Bader charge is not an oxidation state: in a salt it's usually smaller, and in an alloy it also counts how the atoms share the space.", "Our own script averages the atoms' charges, and gives any maximum of the density on a bond between two like atoms of a non-metal or metalloid to those atoms.", "Electrons between the atoms, as in an electride, count as an atom's unless the density has a maximum there."], "structure": {"cell": {"a": 3.689, "c": 18.287}, "sites": [["Ca", "1a", 0, 0, 0], ["Ca", "2g", 0, 0, 0.2004], ["Ca", "2g", 0, 0, 0.4017], ["Ag", "2h", 0.5, 0.5, 0.1002], ["Ag", "2h", 0.5, 0.5, 0.3013], ["Zn", "1d", 0.5, 0.5, 0.5]], "relaxed_in": "r²SCAN", "starting_structure": "a calculated one from the Alexandria database"}, "values": {"mean_charges_e": {"Ca": 1.33, "Ag": -1.33, "Zn": -1.29}, "mean_basin_volumes_Å3": {"Ca": 15.2, "Ag": 34.9, "Zn": 33.3}}, "ground_state": {"method": "r²SCAN", "program": "our DFT code", "energy_above_hull_meV_per_atom": 35, "magnetic_order": "none"}, "run_times": {"this_property": ["Our DFT code, r²SCAN single point with Bader charges (10 atoms, 392 k-points): 29 s on 4 vCPUs (AMD EPYC)."]}}